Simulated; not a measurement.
{"formula": "CsOs2O6", "space_group": "Fd-3m", "property": "formation and cohesive energy", "units": {"formation energy": "eV per atom", "cohesive energy": "eV per atom"}, "notes": ["These energies are for 0 K, without zero-point motion, and without spin–orbit coupling unless their method names it.", "The starting structure is a calculated one from the Materials Project, with 18 atoms in the primitive cell.", "Each ground state has the lowest of a few collinear magnetic orders, which needn't be the real crystal's.", "A method without structure_from relaxed the crystal itself. Its time sums all of its runs on this crystal, with any search of magnetic orders. A method with structure_from starts from that ground state, whose runs its time leaves out, and so does one with relaxed_again_from, which then relaxes the crystal by its own method. Runs on elements and free atoms, which many crystals share, are mostly left out too. Machines differ, so like runs' times can differ severalfold. K-points are counted before symmetry."], "notes_on_several_methods": [{"methods": ["LAK", "r²SCAN", "r²SCAN+D3", "r²SCAN+D4", "r²SCAN+rVV10", "SCAN", "r²SCAN+rVV10, corrected for spin–orbit coupling", "r²SCAN, corrected for spin–orbit coupling"], "note": "The ground state's runs didn't search the filling of the open d or f shell, so a state of lower energy, perhaps with a gap, may have been missed."}], "calculated": {"the local density approximation": [{"method": "LDA", "program": "our DFT code", "notes": ["Its PAW files were made for PBE, and in tests two programs' LDA formation energies typically differed by 0.01 eV per atom, and by 0.02 in oxides."], "values": {"formation energy": -1.571}, "magnetic_order": "none", "vCPU_hours": 0.38, "longest_run": "Our DFT code, LDA single point (36 atoms, 32 k-points, spin-polarised, light settings): 63 s on 4 vCPUs (Intel Xeon)"}], "GGAs": [{"method": "BLYP", "program": "our DFT code", "values": {"formation energy": -1.358}, "magnetic_order": "none", "vCPU_hours": 0.22, "longest_run": "Our DFT code, BLYP relaxation (18 atoms, 6×6×6 k-mesh, 5 steps): 33 s on 4 vCPUs (Intel Xeon)"}, {"method": "PBE", "program": "our DFT code", "values": {"formation energy": -1.241}, "magnetic_order": "none", "vCPU_hours": 0.17, "longest_run": "Our DFT code, PBE relaxation (18 atoms, 6×6×6 k-mesh, 5 steps): 33 s on 4 vCPUs (Intel Xeon)"}, {"method": "PBEsol", "program": "our DFT code", "values": {"formation energy": -1.31}, "magnetic_order": "none", "vCPU_hours": 0.4, "longest_run": "Our DFT code, PBEsol single point (36 atoms, 32 k-points, spin-polarised, light settings): 69 s on 4 vCPUs (Intel Xeon)"}, {"method": "revPBE", "program": "our DFT code", "values": {"formation energy": -1.091}, "magnetic_order": "none", "vCPU_hours": 0.19, "longest_run": "Our DFT code, revPBE relaxation (18 atoms, 6×6×6 k-mesh, 5 steps): 34 s on 4 vCPUs (Intel Xeon)"}, {"method": "RPBE", "program": "our DFT code", "values": {"formation energy": -1.083}, "magnetic_order": "none", "vCPU_hours": 0.24, "longest_run": "Our DFT code, RPBE relaxation (18 atoms, 6×6×6 k-mesh, 5 steps): 32 s on 4 vCPUs (Intel Xeon)"}], "GGAs with dispersion forces": [{"method": "BEEF-vdW", "program": "VASP 6.6.1", "values": {"formation energy": -1.216}, "magnetic_order": "none"}, {"method": "optB86b-vdW", "program": "VASP 6.6.1", "values": {"formation energy": -1.387}, "magnetic_order": "none"}, {"method": "optB88-vdW", "program": "VASP 6.6.1", "values": {"formation energy": -1.469}, "magnetic_order": "none"}, {"method": "PBE+D3", "program": "our DFT code", "values": {"formation energy": -1.256}, "magnetic_order": "none", "vCPU_hours": 0.28, "longest_run": "Our DFT code, PBE+D3 single point (36 atoms, 32 k-points, spin-polarised, light settings): 57 s on 4 vCPUs (Intel Xeon)"}, {"method": "rev-vdW-DF2", "program": "VASP 6.6.1", "values": {"formation energy": -1.37}, "magnetic_order": "none"}, {"method": "revPBE+D3", "program": "our DFT code", "values": {"formation energy": -1.126}, "magnetic_order": "none", "vCPU_hours": 0.28, "longest_run": "Our DFT code, revPBE+D3 single point (36 atoms, 32 k-points, spin-polarised, light settings): 57 s on 4 vCPUs (Intel Xeon)"}, {"method": "rVV10", "program": "VASP 6.6.1", "values": {"formation energy": -1.431}, "magnetic_order": "none"}, {"method": "vdW-DF-cx", "program": "VASP 6.6.1", "values": {"formation energy": -1.324}, "magnetic_order": "none"}, {"method": "vdW-DF2", "program": "VASP 6.6.1", "values": {"formation energy": -1.549}, "magnetic_order": "none"}, {"method": "vdW-DF3-opt2", "program": "VASP 6.6.1", "values": {"formation energy": -1.407}, "magnetic_order": "none"}], "meta-GGAs": [{"method": "LAK", "program": "VASP 6.6.1", "values": {"formation energy": -1.473}, "magnetic_order": "antiferromagnetic, undecided"}, {"method": "MS2", "program": "VASP 6.6.1", "values": {"formation energy": -1.194}, "magnetic_order": "none"}, {"method": "revTPSS", "program": "VASP 6.6.1", "notes": ["In our tests this functional took one or more elements, which it isn't run on, to energies that seem too low by over 0.1 eV per atom. A compound could do the same."], "values": {"formation energy": -1.141}, "magnetic_order": "none"}, {"method": "r²SCAN", "program": "our DFT code", "values": {"formation energy": -1.361, "cohesive energy": 5.13}, "magnetic_order": "antiferromagnetic", "vCPU_hours": 1.8, "longest_run": "Our DFT code, r²SCAN single point with band energies (36 atoms, 245 k-points, bands at 66 k-points, spin-polarised): 72 s on 16 vCPUs (AMD EPYC)"}, {"method": "r²SCAN", "program": "VASP 6.6.1", "values": {"formation energy": -1.369, "cohesive energy": 5.1}, "magnetic_order": "antiferromagnetic"}, {"method": "r²SCAN+D3", "program": "our DFT code", "values": {"formation energy": -1.368}, "magnetic_order": "antiferromagnetic", "vCPU_hours": 1.6, "longest_run": "Our DFT code, r²SCAN+D3 single point with band energies (36 atoms, 245 k-points, bands at 66 k-points, spin-polarised): 74 s on 16 vCPUs (AMD EPYC)"}, {"method": "r²SCAN+D4", "program": "our DFT code", "values": {"formation energy": -1.377}, "magnetic_order": "antiferromagnetic", "vCPU_hours": 1.8, "longest_run": "Our DFT code, r²SCAN+D4 single point with band energies (36 atoms, 245 k-points, bands at 23 k-points, spin-polarised): 81 s on 16 vCPUs (Intel Xeon)"}, {"method": "r²SCAN+rVV10", "program": "our DFT code", "values": {"formation energy": -1.395, "cohesive energy": 5.29}, "magnetic_order": "antiferromagnetic", "vCPU_hours": 2.0, "longest_run": "Our DFT code, r²SCAN+rVV10 single point with band energies (36 atoms, 245 k-points, bands at 66 k-points, spin-polarised): 94 s on 16 vCPUs (AMD EPYC)"}, {"method": "SCAN", "program": "VASP 6.6.1", "values": {"formation energy": -1.351}, "magnetic_order": "antiferromagnetic"}, {"method": "r²SCAN+rVV10, corrected for spin–orbit coupling", "program": "our DFT code", "structure_from": "r²SCAN+rVV10", "spin_orbit_shift_from": {"formation energy": "r²SCAN+rVV10+SOC in our DFT code"}, "values": {"formation energy": -1.404}, "vCPU_hours": 5.9, "longest_run": "Our DFT code, r²SCAN+rVV10+SOC single point with density of states (36 atoms, 32 k-points, 256-point k-mesh for the density of states): 16 min on 16 vCPUs (AMD EPYC)"}, {"method": "r²SCAN, corrected for spin–orbit coupling", "program": "our DFT code", "structure_from": "r²SCAN", "spin_orbit_shift_from": {"formation energy": "r²SCAN+SOC in our DFT code"}, "values": {"formation energy": -1.37}, "vCPU_hours": 4.4, "longest_run": "Our DFT code, r²SCAN+SOC single point with density of states (36 atoms, 32 k-points, 256-point k-mesh for the density of states): 11 min on 16 vCPUs (AMD EPYC)"}], "hybrid functionals": [{"method": "B3LYP", "program": "our DFT code", "values": {"formation energy": -1.271}, "magnetic_order": "antiferromagnetic, undecided", "vCPU_hours": 67, "longest_run": "Our DFT code, B3LYP relaxation (36 atoms, 16 k-points, spin-polarised, 5 steps): 34 min on 32 vCPUs (Intel Xeon)"}, {"method": "HSE06", "program": "our DFT code", "values": {"formation energy": -1.111}, "magnetic_order": "ferrimagnetic, undecided", "vCPU_hours": 85, "longest_run": "Our DFT code, HSE06 single point (36 atoms, 16 k-points, spin-polarised): 44 min on 32 vCPUs (Intel Xeon)"}, {"method": "HSE06+D3", "program": "our DFT code", "values": {"formation energy": -1.101}, "magnetic_order": "ferrimagnetic, undecided", "vCPU_hours": 89, "longest_run": "Our DFT code, HSE06+D3 single point (36 atoms, 16 k-points, spin-polarised): 36 min on 32 vCPUs (Intel Xeon)"}, {"method": "HSEsol", "program": "our DFT code", "values": {"formation energy": -1.173}, "magnetic_order": "ferrimagnetic, undecided", "vCPU_hours": 120, "longest_run": "Our DFT code, HSEsol relaxation (36 atoms, 16 k-points, spin-polarised, 8 steps): 98 min on 32 vCPUs (Intel Xeon)"}, {"method": "PBE0", "program": "our DFT code", "values": {"formation energy": -1.12}, "magnetic_order": "antiferromagnetic, undecided", "vCPU_hours": 93, "longest_run": "Our DFT code, PBE0 relaxation (36 atoms, 16 k-points, spin-polarised, 5 steps): 41 min on 32 vCPUs (Intel Xeon)"}, {"method": "r²SCAN0", "program": "our DFT code", "values": {"formation energy": -1.227}, "magnetic_order": "antiferromagnetic, undecided", "vCPU_hours": 57, "longest_run": "Our DFT code, r²SCAN0 relaxation (36 atoms, 16 k-points, spin-polarised, 5 steps): 32 min on 32 vCPUs (Intel Xeon)"}, {"method": "r²SCANh", "program": "our DFT code", "values": {"formation energy": -1.292}, "magnetic_order": "ferrimagnetic, undecided", "vCPU_hours": 62, "longest_run": "Our DFT code, r²SCANh single point (36 atoms, 16 k-points, spin-polarised): 32 min on 32 vCPUs (Intel Xeon)"}, {"method": "HSE06, corrected for spin–orbit coupling", "program": "our DFT code", "structure_from": "HSE06", "spin_orbit_shift_from": {"formation energy": "r²SCAN+SOC in our DFT code"}, "values": {"formation energy": -1.121}, "vCPU_hours": 7.5, "longest_run": "Our DFT code, r²SCAN+SOC single point with density of states (36 atoms, 32 k-points, 256-point k-mesh for the density of states): 21 min on 16 vCPUs (AMD EPYC)"}]}, "without_a_value": [{"methods": ["AM05 in VASP"], "why": "It ran, and gave no value of this that we count. Its report says: Elemental O couldn't be calculated in AM05, so there is no formation energy."}, {"methods": ["OFR2 in VASP"], "why": "Our set-up doesn't run it."}], "notes_on_the_results": {"notes_on_several_methods": [{"methods": ["HSE06", "HSE06+D3", "HSEsol", "r²SCANh", "HSE06, corrected for spin–orbit coupling"], "note": "Its ground state is ferrimagnetic by opposed spins, unequal in size or number, on sites that are all alike in the starting structure."}]}}